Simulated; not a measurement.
{"formula": "La3Mg7Rh4", "space_group": "C2/m", "property": "electric field gradients and quadrupole couplings", "method": {"name": "r²SCAN", "program": "dft", "known_error": "In our tests on 74 crystals, 83 quadrupole couplings of various elements lay typically 10% from the measured ones, and within 25% four times in five, though small ones can be far off."}, "notes": ["The gradients are for atoms at rest. Vzz is the tensor's principal value of largest size. A coupling is the size of eQVzz/h, for the isotope's tabulated quadrupole moment Q (Stone, IAEA, INDC(NDS)-0833, 2021). A site's number counts its element's sites in the structure's order."], "caution": "Some of these results are doubtful; see the notes after them.", "structure": {"cell": {"a": 16.227, "b": 4.222, "c": 10.668, "beta": 123.79}, "sites": [["La", "2a", 0, 0, 0], ["La", "4i", 0.2991, 0, 0.2791], ["Mg", "2c", 0, 0, 0.5], ["Mg", "4i", 0.1691, 0, 0.4287], ["Mg", "4i", 0.3208, 0, 0.9937], ["Mg", "4i", 0.4851, 0, 0.7126], ["Rh", "4i", 0.1062, 0, 0.8067], ["Rh", "4i", 0.3291, 0, 0.7363]], "relaxed_in": "r²SCAN", "starting_structure": "a calculated one from the Alexandria database"}, "values": {"sites": {"La1": {"Vzz_1e21_V_per_m2": -1.72, "asymmetry": 0.06, "Vzz_axis": "at 63° to its shortest bond (to Rh)", "isotope": "139La", "quadrupole_coupling_size_MHz": 8.55, "highest_NQR_line_MHz": 1.83}, "La2": {"Vzz_1e21_V_per_m2": 5.12, "asymmetry": 0.26, "Vzz_axis": "at 79° to its shortest bond (to Rh)", "isotope": "139La", "quadrupole_coupling_size_MHz": 25.5, "highest_NQR_line_MHz": 5.43}, "Mg1": {"Vzz_1e21_V_per_m2": -2.59, "asymmetry": 0.09, "isotope": "25Mg", "quadrupole_coupling_size_MHz": 12.5, "highest_NQR_line_MHz": 3.74}, "Mg2": {"Vzz_1e21_V_per_m2": 1.18, "asymmetry": 0.01, "isotope": "25Mg", "quadrupole_coupling_size_MHz": 5.67, "highest_NQR_line_MHz": 1.7}, "Mg3": {"Vzz_1e21_V_per_m2": -0.56, "asymmetry": 0.02, "isotope": "25Mg", "quadrupole_coupling_size_MHz": 2.69, "highest_NQR_line_MHz": 0.808}, "Mg4": {"Vzz_1e21_V_per_m2": 1.23, "asymmetry": 0.63, "isotope": "25Mg", "quadrupole_coupling_size_MHz": 5.92, "highest_NQR_line_MHz": 1.67}, "Rh1": {"Vzz_1e21_V_per_m2": -6.03, "asymmetry": 0.67}, "Rh2": {"Vzz_1e21_V_per_m2": -9.09, "asymmetry": 0.29}}}, "ground_state": {"method": "r²SCAN", "program": "dft", "energy_above_hull_meV_per_atom": 30, "magnetic_order": "none"}, "notes_on_the_results": {"notes": ["At La1, a coarser mesh of k-points changes the gradient by 6%.", "At Mg1, Mg2, Mg3, Mg4, Rh1 and Rh2, a coarser mesh of k-points may change the gradient by up to a quarter, or by 0.04 × 10²¹ V/m² where it is small."]}, "run_times": {"this_property": ["r²SCAN single point with electric field gradients, 2 runs (14 atoms): 16 s (324 k-points) and 28 s (675 k-points) on 16 vCPUs (AMD EPYC)."]}}